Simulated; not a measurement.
{"property": "local vibrational modes of a defect", "host": "bulk hexagonal BN", "formula": "BN", "defect": "Be on a site of B paired with C on a site of B", "symbol": "Be_B–C_B", "charge": "0", "space_group_of_the_host": "P6_3/mmc", "series": ["Local modes of C on a site of B paired with another defect, in bulk hexagonal BN", "Local modes of Be_B–C_B in bulk hexagonal BN, by charge", "Local modes of Be_B–C_B(0) across hosts"], "method": "Every value is calculated by DFT, and not measured, in the plane-wave PAW program VASP 6.6.1, and is in the meta-GGA r²SCAN unless it's under another method's name. The cell has 96 sites, on the measured lattice (Wyckoff, Crystal Structures, volume 1, 1963), with one mean-value k-point, a cutoff of 500 eV and the PAW files B_GW, Be, C_GW_new and N_GW_new. Each run began with a rough one in PBEsol. The form and spin that it starts from were the lowest at this charge in HSE06, in a search of many sites, shapes and spins in our DFT code, on an earlier build, in which this charge is stable for some Fermi levels. That leaves out states whose carrier spreads into the host's bands. Such a search misses a lower form in about 4% of cases. r²SCAN relaxed that start, and moved the light atom (C#1) by ±0.02 Å along three axes. The other force constants began as the perfect supercell's in r²SCAN, with guessed springs for new bonds. Those that a local mode needs were then calculated, by further moves along it, until at least 95% of it lay along calculated moves. That analysis is by our own code. To compare methods, the screened hybrid HSE06 and the GGAs PBEsol and RPBE were each set to relax the defect in that cell, and to move it there along the highest of those modes, up to three (only the highest of a degenerate set), allowing for a small change in their shape. All keep that one lattice. Each method's own would change its values. There is no dispersion term, spin–orbit coupling, temperature or zero-point expansion of the lattice.", "lab_check": "For modes of heavier atoms, r²SCAN passed a check against 45 measured lines in semiconductors, with none in an oxide. It found no mode for one. Its harmonic values of the rest were 2.0% off on average and 9% at worst, and its changes between defects in one host were 8% off, with the right sign in 269 of the 270 that were over 3%. HSE06 was about 2% off, and PBEsol and RPBE 3 to 4% too low. Over both H and heavier atoms, 45 isotope shifts were 4.6% off. Most of the measured lines were read in abstracts, reviews and tables, and no mode in a gap of the host's bands was among them.", "known_error": "In 95 defects in oxides, nitrides and other crystals with wide gaps, a cell of about twice this size changed local modes by 0.5% on average and 2.6% at most, but for one that relaxed otherwise. A 2×2×2 k-mesh changed those of about 120 defects by 0.2% on average and 3% at most. Harder PAW files at 950 eV changed 115 defects' modes by 0.5% on average and 7% at most. Moving every atom changed three defects' by at most 0.2%. A mode near a band's edge can count as local in one cell and not in another, and one can be missed if it's weakly localised, above all in a gap, or if it lies mostly on a displaced neighbour. Under 1,000 cm⁻¹ HSE06's values, which come from its forces, are now and then rough. ", "definitions": "A local mode here lies outside the perfect crystal's phonon bands (over 1% above their top, or in a gap and 2.5% clear of them), and has at least 30% of its kinetic energy on the light atoms and their neighbours. The defect's other atoms may have modes of their own, which are given apart, and only where they were calculated and lie over 2% above the bands. The point group is that of the atoms within about 3 Å of the defect, to 0.05 Å. Modes that it makes degenerate are given as one, at their mean, since the cell's shape and its k-points can split them, and can lower the point group too. Wavenumbers are harmonic unless they're called anharmonic, and are for each element's commonest isotope. Whether a mode shows in infrared absorption or Raman scattering isn't calculated. A light atom's force constants and own wavenumbers are with every other atom held, along its three principal axes, and aren't lines of a spectrum. Its quartiles are those of the wavenumbers among which its kinetic energy along that axis is shared once all atoms move. Inside the host's bands these are rough, since they rest mostly on the perfect crystal's force constants, and are no sharp lines. A small v is a vacancy.", "structure_in_r²SCAN": {"shape": "One Be lies on a 3-fold site of B, with 3 N at 1.53 to 1.59 Å. One C lies on a 3-fold site of B, with 3 N at 1.32 to 1.39 Å. Those two atoms are 2.54 Å apart.", "point_group": "Cs", "atoms_Å": {"C#1": "0.000 0.000 0.000", "N#2": "1.125 -0.699 -0.001", "N#3": "-1.209 -0.669 0.001", "N#4": "0.017 1.390 0.000", "Be#5": "2.535 0.031 -0.001", "B#6": "1.307 2.194 0.000"}, "largest_force_left_eV/Å": 0.008}, "electrons_in_r²SCAN": {"net_spin_μB": 0, "least_gap_within_one_spin_at_the_k_point_eV": 3.95, "energies_of_other_net_spins_above_it_unrelaxed_eV": {"2 μB": 4.1}}, "top_of_the_host's_phonon_bands_in_r²SCAN": "1541 cm⁻¹, from the force constants of a perfect cell of 168 sites. Those lack the long-range field of the longest longitudinal optical waves, which may lie higher, or in a gap. Without that field a gap among the optical bands can also close, and a mode in it then isn't listed.", "local_modes": [{"r²SCAN_wavenumber_cm⁻¹": 1563, "degeneracy": 1, "lies": "1% above the host's phonon bands, but so near them that the longest longitudinal optical waves, which the cell lacks, may reach it", "shares_of_its_kinetic_energy": {"C#1": 0.36, "N#2": 0.17, "B#6": 0.07, "N#3": 0.04, "N#4": 0.02}, "moves_for_a_longest_of_1": {"C#1": "-0.83 0.57 0.00", "N#2": "0.50 -0.38 0.00", "N#3": "0.22 -0.19 0.00", "N#4": "0.20 -0.12 0.00", "Be#5": "-0.04 0.13 0.00", "B#6": "-0.41 0.18 0.00"}, "changes_of_bonds_with_those_moves": {"C#1–N#2": 1.62, "C#1–N#3": -0.55, "C#1–N#4": -0.68}, "direction_of_C#1's_move": "90° from the c axis", "isotopes_in_r²SCAN": [{"change": "¹³C in place of ¹²C at C#1", "no_value": "It then mixes with other modes, or no longer counts as local."}, {"change": "¹⁵N in place of ¹⁴N at N#2", "no_value": "It then mixes with other modes, or no longer counts as local."}], "by_method_cm⁻¹": {"r²SCAN": 1563, "HSE06": 1584, "PBEsol": 1555, "RPBE": 1556}, "methods'_range_as_%_of_their_mean": 1.9}], "light_atoms_in_r²SCAN": [{"atom": "C#1", "neighbours_Å": {"N#2": 1.325, "N#3": 1.381, "N#4": 1.39}, "principal_axes": [{"axis": "-0.85 0.52 0.00", "force_constant_eV/Å²": 70.9, "own_wavenumber_cm⁻¹": 1268, "quartiles_cm⁻¹": [690, 1420, 1560]}, {"axis": "0.52 0.85 0.00", "force_constant_eV/Å²": 58.6, "own_wavenumber_cm⁻¹": 1153, "quartiles_cm⁻¹": [710, 1240, 1380]}, {"axis": "0.00 0.00 1.00", "force_constant_eV/Å²": 21.3, "own_wavenumber_cm⁻¹": 694, "quartiles_cm⁻¹": [650, 750, 810]}]}], "bonds_by_method_Å": {"C#1–N#2": {"r²SCAN": 1.325, "HSE06": 1.322, "PBEsol": 1.327, "RPBE": 1.329}}, "host_crystal": {"primitive_cell_Å": ["2.5040 0.0000 0.0000", "-1.2520 2.1685 0.0000", "0.0000 0.0000 6.6610"], "supercell_matrices": {"96 sites": [[3, 0, 1], [-3, 0, 1], [-2, -4, -1]]}}, "run_times": ["r²SCAN relaxation, force constants and local modes, in VASP, in the small cell (96 atoms): 900 s on 16 vCPUs (Intel Xeon).", "HSE06 relaxation and displacements, in VASP, in the small cell (96 atoms): 1,217 s on 16 vCPUs (AMD EPYC).", "PBEsol relaxation and displacements, in VASP, in the small cell (96 atoms): 130 s on 16 vCPUs (Intel Xeon).", "RPBE relaxation and displacements, in VASP, in the small cell (96 atoms): 118 s on 16 vCPUs (AMD EPYC).", "r²SCAN single point at another spin, in VASP, in the small cell (96 atoms): 123 s on 16 vCPUs (AMD EPYC)."]}